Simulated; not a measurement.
{"formula": "Ir2Al9", "space_group": "P2_1/c", "property": "relaxed structure and formation energy", "method": {"name": "r²SCAN", "program": "dft", "known_error": "On alloys and other crystals with few anions or none in our tests, it missed measured formation enthalpies by 0.05 eV per atom and volumes by 1.5% on average."}, "notes": ["A learned potential took the relaxation's first steps, and DFT finished it. No distortion of lower symmetry was looked for, except any that an order of spins or orbitals brings, so the crystal may be unstable against one.", "The values with spin–orbit coupling rest on a further run, with no atom moved. All the others leave it out.", "The hull is built from a list of measured and predicted phases of these elements, in the same method. Most of those were relaxed by a learned potential and then loosely by DFT, which in a few left the potential's cell as it was.", "In our tests the cohesive energies of 22 transition metals missed by 0.4 eV per atom on average, and a compound carries its elements' errors in proportion.", "The states at the Fermi level are averaged over about 0.1 eV.", "A label such as Al1 counts that element's sites, in the structure's order.", "The formation energy is relative to fcc Ir and fcc Al.", "Our list of phases has no other structure of this formula, so none was compared."], "values": {"formation_energy_eV_per_atom": -0.549, "energy_above_hull_meV_per_atom": 0, "cohesive_energy_eV_per_atom": 4.78, "band_gap_eV": 0.0, "states_at_fermi_level_per_eV_per_atom": 0.2, "unenhanced_sommerfeld_coefficient_mJ_per_K2_per_mol_of_atoms": 0.48, "density_g_per_cm3": 5.87, "volume_Å3_per_atom": 16.12, "magnetic_order": "none", "formation_energy_with_spin_orbit_eV_per_atom": -0.542, "band_gap_with_spin_orbit_eV": 0.0, "states_at_fermi_level_with_spin_orbit_per_eV_per_atom": 0.21, "dimensions_of_bonding": 3, "is_polar": false, "nearest_neighbours_Å": {"Ir–Al": 2.46}, "neighbours": {"Ir": "9 Al at 2.46 to 2.59 Å", "Al1": "2 Ir at 2.46 Å (180° apart) and 8 Al at 2.73 to 2.89 Å", "Al2": "2 Ir at 2.54 and 2.55 Å and 8 Al at 2.73 to 3.20 Å", "Al3": "2 Ir at 2.54 and 2.56 Å and 9 Al at 2.75 to 3.20 Å", "Al4": "2 Ir at 2.58 and 2.59 Å and 10 Al at 2.74 to 3.02 Å [distorted cuboctahedron]", "Al5": "2 Ir at 2.53 and 2.55 Å and 7 Al at 2.74 to 3.02 Å"}, "lowest_mixture_of_other_formulas": [{"formula": "IrAl3", "space_group": "P6_3/mmc", "share_of_atoms": 0.727, "formation_energy_eV_per_atom": -0.742, "structure_is_from": "the Materials Project"}, {"formula": "Al", "share_of_atoms": 0.273}], "energy_above_that_mixture_meV_per_atom": -9}, "measured": ["Measured at an unlisted temperature: a = 6.378 Å, b = 6.432 Å, c = 8.734 Å and β = 94.78° (Boström et al., Zeitschrift für anorganische und allgemeine Chemie 631, 534, 2005; COD 1535437). The relaxed volume is 0.7% smaller. In the measured cell, the relaxed fractional coordinates put every atom within 0.03 Å of its measured place.", "Measured: volume 16.23 Å³/atom (diffraction)."], "structure": {"cell": {"a": 6.356, "b": 6.434, "c": 8.709, "beta": 95.09}, "sites": [["Ir", "4e", 0.2637, 0.1232, 0.8313], ["Al", "2a", 0, 0, 0], ["Al", "4e", 0.0983, 0.7138, 0.2257], ["Al", "4e", 0.2144, 0.1044, 0.5393], ["Al", "4e", 0.3878, 0.6933, 0.4983], ["Al", "4e", 0.4024, 0.0199, 0.2719]], "relaxed_in": "r²SCAN", "before_relaxation": {"source": "a measured one from the Crystallography Open Database", "space_group": "P2_1/c", "cell": {"a": 6.378, "b": 6.432, "c": 8.734, "beta": 94.78}, "sites": [["Ir", "4e", 0.2633, 0.1219, 0.8317], ["Al", "2a", 0, 0, 0], ["Al", "4e", 0.0967, 0.715, 0.2279], ["Al", "4e", 0.2141, 0.1055, 0.539], ["Al", "4e", 0.3887, 0.6931, 0.4993], ["Al", "4e", 0.4012, 0.0219, 0.2701]]}}, "notes_on_the_results": {"notes": ["The relaxed crystal is itself among the listed phases, one from the Materials Project, and the Materials Project or the COD lists a sample in its space group.", "No moments survive from a start with parallel spins."]}, "run_times": {"relaxation_and_ground_state": ["The learned potential PET-MAD, first guess at the structure, which DFT may not use (22 atoms): 18 s on 4 vCPUs (AMD EPYC).", "r²SCAN single point (22 atoms, 30 k-points, spin-polarised): 27 s on 4 vCPUs (Intel Xeon).", "r²SCAN single point, 3 runs (22 atoms): from 4 s (96 k-points, light settings) to 13 s (96 k-points, spin-polarised, light settings) on 16 vCPUs (AMD EPYC), summing to 29 s.", "r²SCAN relaxation (22 atoms, 120 k-points, 5 steps): 22 s on 16 vCPUs (AMD EPYC).", "r²SCAN single point with band energies (22 atoms, 120 k-points, bands at 176 k-points): 16 s on 16 vCPUs (AMD EPYC).", "r²SCAN single point with density of states (22 atoms, 60 k-points, 480-point k-mesh for the density of states): 13 s on 16 vCPUs (AMD EPYC).", "r²SCAN+SOC single point with density of states (22 atoms, 60 k-points, 480-point k-mesh for the density of states): 5.5 min on 16 vCPUs (AMD EPYC).", "Together these used 1.9 vCPU-hours."]}}